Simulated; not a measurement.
{"property": "core-level binding energies and their shifts (XPS)", "surface": "Si(100)-(2×1), with one NH₂ and one H on each dimer, and every NH₂ on the same side of the row", "species": "SiH2I2 (diiodosilane), adsorbed whole. Its Si is bonded to 1 N of the surface. It accepts 1 hydrogen bond.", "structure_from": "r²SCAN+rVV10 in our DFT code relaxed it, after a search with a learned potential. It's the lowest structure found in which the adsorbate stays whole, but the search also met a lower product of a reaction. In that functional it lies at -0.57 eV from the clean slab and the free adsorbate.", "series": ["Core levels after adsorption of the disubstituted silanes, SiH2X2, on Si(100)-(2×1), with one NH₂ and one H on each dimer, and every NH₂ on the same side of the row, changing the group X", "Core levels after adsorption of SiH2I2 on Si(100), changing how the surface is ended"], "slab": "The slab was cut from the bulk crystal, with 7 atomic layers and an H-capped back. The lowest 2 layers and their H are held. The top's arrangement is the lowest in DFT of several that annealing with the learned potential PET-MAD-S proposed. Here its cell has 57 Si, 30 H, 4 N and 2 I in all, on 1.18 nm², which makes 0.85 of the added species per nm².", "definition": "A binding energy is the energy that takes one electron out of that atom's core shell, with the other electrons relaxed and the nuclei held, as in the main line of an X-ray photoelectron spectrum (XPS). It counts from the clean face's vacuum level, with the substrate's own lines held where they are on the clean face, as spectra are aligned in practice. A measured spectrum counts from the sample's Fermi level, and so lies several eV lower, so it's the distances between the lines here, the substrate's included, that compare with one. A shift is this line less the other, so that a positive one is a higher binding energy. Its initial-state part is the change in the depth of the shell's Kohn–Sham level without a hole, and its final-state part is the rest, which is negative where the hole is better screened. Satellites, multiplets and vibrations are left out.", "method": "Plane-wave PAW DFT in VASP 6.6.1, in r²SCAN, HSE06 and PBEsol, all on that one structure, with a cutoff of 450 eV, real-space projectors, Gaussian smearing of 0.05 eV, a shifted 2×2 mesh, and the Coulomb kernel cut off across the vacuum. The PAW files are Si_GW, H, N_GW and I. Each energy is the difference of two self-consistent total energies, with and without the hole (ΔSCF). The hole is spherical and has no spin, and the rest of the core is frozen. The runs have no spin. The electron leaves the slab. Our own classical correction turns the thin slab, with a hole in every cell, into a thick solid with one hole. It treats the hole as a charge in a layered dielectric (after Komsa and Pasquarello, Phys. Rev. Lett. 110, 095505, 2013), whose permittivity is the slab's own answer to a field in r²SCAN. With a hole the bands' fillings are held, with few or no empty bands, so VASP's warnings of too few bands and of their order are expected. The energy is minimised until a step gains under 3 meV, or for at most 16 steps (twice, if those still gain over 30), in PBEsol from the ground state's orbitals, and then in each other functional from the last one's. That aims at the state which grows out of the ground state, though where the hole pulls an empty level down, electrons can drift into it. HSE06 took one point of that mesh, plus r²SCAN's change from there to the whole mesh. Charges are Bader's, from critic2, and count the hole's own. They're only a rough guide to a shift, since a hole makes its atom's basin swell, and the border between two atoms of one element moves easily. So a species' gain of Bader electrons overstates what the hole draws from the slab, most of all where its atom is bonded to the surface. A bond here is a distance within about 0.4 Å of the sum of two covalent radii.", "scale": "The calculation gives only differences, so each functional is made to match one measured line of each element, which no shift depends on: Si 2p3/2 at 107.1 eV in SiH4 gas (our estimate from the 107.3 eV that Ozaki et al., 2016 give for Si 2p, which we take for the doublet's centre); I 3d5/2 at 627.56 eV in HI gas (as given by Beach, 1985); N 1s at 405.52 eV in NH3 gas (as given by Jana and Herbert, 2023).", "known_errors": "Our lab check was on bare and ended faces of Si, Ge, diamond and SiC, small organic molecules on Si and Ge, and bare III–V faces. r²SCAN missed 31 measured shifts between two lines of one element in one sample by 0.12 eV on average, or 25% of their mean size (HSE06 by 0.12 eV and PBEsol by 0.14 eV), and by 0.6 at most, and had the right sign in 24 of the 25 of 0.2 eV or more. It missed 6 distances between lines of unlike elements by 0.17 eV on average, or 0.06% (HSE06 by 0.16 eV and PBEsol by 0.24 eV), and by 0.3 at most. In a change of those from one species or surface to another it missed by 0.23 eV, or 25% of the changes' mean size. That met our own marks. It had no case like this one, with such a species on this sort of substrate, so these values' errors may be larger. On the molecules by which we chose the PAW files, r²SCAN's shifts differed on average from those of all-electron PySCF, whose whole core relaxes, by 0.18 eV for Si (7%; 6 molecules; 0.11 eV in the final-state part alone), 0.05 eV for I (1%; 3 molecules; 0.32 eV in the final-state part alone) and 0.04 eV for N (1%; 8 molecules; 0.02 eV in the final-state part alone). In tests on a few insulators and semiconductors, a line moved by 0.03 eV on average and 0.16 at most with the holes twice as far apart, at the same coverage (21 holes, in PBEsol); by 0.03 eV on average and 0.10 at most with a thicker slab (9 holes, in PBEsol); by 0.01 eV on average and 0.08 at most with a finer k-mesh (15 holes, in PBEsol); by 0.03 eV on average and 0.13 at most with a cutoff of 600 eV and exact projectors (9 holes, in r²SCAN). No shift of a surface species from a free molecule was checked against measurements, and such a one also has the error of the face's vacuum level. The lines are for this coverage, and include the field of the species in the other cells. In three PBEsol tests outside metals, a quarter of the coverage moved a line by 0.14 to 0.37 eV, or 14 to 27% of the species' change to the vacuum level. A line also depends on its structure: bonds 0.02 Å shorter moved one molecule's Hf 4f by 0.22 eV.", "substrate": {"about": "Its own lines are of a hole on one atom near the clean slab's middle, which is only 6 Å under its outermost atoms, moved by their initial-state shifts to the mean of that element's atoms there.", "binding_energy_eV": {"Si 2p3/2": {"r²SCAN": 103.25, "HSE06": 103.36, "PBEsol": 103.39}}, "standard_deviation_of_those_atoms'_levels_in_r²SCAN_eV": {"Si": 0.16}, "electronic_permittivity_in_the_slab's_middle_in_r²SCAN": 11.3, "change_of_the_vacuum_level_from_the_clean_face's_in_r²SCAN_eV": 1.21}, "lines": [{"line": "Si 2p3/2", "atom": "Si1", "which_is": "Si in SiH2I2, bonded to 2 H and 2 I, and to N of the surface", "atoms_like_it_with_itself": 1, "bond_lengths_ang": {"H": [1.47, 1.48], "I": [2.5, 2.64], "surface N": [2.06]}, "height_over_the_clean_face's_outermost_heavy_atom_ang": 1.3, "binding_energy_eV": {"r²SCAN": 105.49, "HSE06": 105.6, "PBEsol": 105.38}, "shifts": [{"from": "the substrate's own line", "eV": {"r²SCAN": 2.24, "HSE06": 2.25, "PBEsol": 1.99}, "initial-state_part_in_r²SCAN_eV": 1.18, "final-state_part_in_r²SCAN_eV": 1.06}, {"from": "free SiH2I2's Si bonded to 2 H and 2 I", "eV": {"r²SCAN": -2.53, "HSE06": -2.47, "PBEsol": -2.59}, "initial-state_part_in_r²SCAN_eV": -0.98, "final-state_part_in_r²SCAN_eV": -1.55}], "in_r²SCAN": {"bader_charge_without_and_with_the_hole_e": [2.39, 1.29], "species'_gain_of_bader_electrons_with_the_hole": 0.33, "correction_for_the_hole's_images_already_included_eV": 3.1}}, {"line": "I 3d5/2", "atom": "I2", "which_is": "I in SiH2I2, bonded to Si", "atoms_like_it_with_itself": 1, "bond_lengths_ang": {"Si": [2.64]}, "hydrogen_bonds": ["accepted from N, 2.84 Å from the H"], "height_over_the_clean_face's_outermost_heavy_atom_ang": 2.8, "binding_energy_eV": {"r²SCAN": 623.04, "HSE06": 623.04, "PBEsol": 623.08}, "shifts": [{"from": "free SiH2I2's I bonded to Si", "eV": {"r²SCAN": -3.6, "HSE06": -3.6, "PBEsol": -3.57}, "initial-state_part_in_r²SCAN_eV": -2.13, "final-state_part_in_r²SCAN_eV": -1.47}], "in_r²SCAN": {"bader_charge_without_and_with_the_hole_e": [-0.6, 0.09], "species'_gain_of_bader_electrons_with_the_hole": 0.14, "correction_for_the_hole's_images_already_included_eV": 3.28}}, {"line": "I 3d5/2", "atom": "I3", "which_is": "I in SiH2I2, bonded to Si", "atoms_like_it_with_itself": 1, "bond_lengths_ang": {"Si": [2.5]}, "height_over_the_clean_face's_outermost_heavy_atom_ang": 2.2, "binding_energy_eV": {"r²SCAN": 624.21, "HSE06": 624.23, "PBEsol": 624.19}, "shifts": [{"from": "free SiH2I2's I bonded to Si", "eV": {"r²SCAN": -2.43, "HSE06": -2.41, "PBEsol": -2.46}, "initial-state_part_in_r²SCAN_eV": -1.0, "final-state_part_in_r²SCAN_eV": -1.43}], "in_r²SCAN": {"bader_charge_without_and_with_the_hole_e": [-0.55, 0.1], "species'_gain_of_bader_electrons_with_the_hole": 0.17, "correction_for_the_hole's_images_already_included_eV": 3.2}}, {"line": "N 1s", "atom": "N4", "which_is": "surface N bonded to 2 H and Si, and to Si of the species", "atoms_like_it_with_itself": 1, "bond_lengths_ang": {"H": [1.02, 1.03], "Si": [1.83], "species Si": [2.06]}, "hydrogen_bonds": ["donated to N, 2.28 Å from the H"], "height_over_the_clean_face's_outermost_heavy_atom_ang": -0.1, "binding_energy_eV": {"r²SCAN": 403.25, "HSE06": 403.3, "PBEsol": 403.19}, "in_r²SCAN": {"bader_charge_without_and_with_the_hole_e": [-1.72, -1.49], "correction_for_the_hole's_images_already_included_eV": 2.87}}], "agreement_of_the_functionals": {"shifts_whose_sign_they_agree_on": 4, "shifts_whose_sign_they_disagree_on": 0, "their_mean_span": "0.12 eV, or 4% of the shifts' mean size"}, "clean_face's_top_atoms'_binding_energies_in_r²SCAN_eV": ["N bonded to 2 H and Si, 0.0 Å deep: 402.50", "Si bonded to N and 3 Si, 1.7 Å deep: 103.94", "Si bonded to H and 3 Si, 1.7 Å deep: 103.53", "Si bonded to 4 Si, 2.9 Å deep: 103.11"], "structure": {"about": "In Å, with z along the outward normal. The atoms with lines are numbered, and the rest of the species and the slab's nearest atoms follow.", "cell_ang": [[10.872, 0.0, 0.0], [0.0, 10.872, 0.0], [0.0, 0.0, 24.0]], "atoms": ["Si1 0.00 0.00 0.00", "I2 2.17 0.18 1.49", "I3 -1.18 1.99 0.94", "N4 -1.54 -0.22 -1.36", "H -0.36 -1.32 0.54", "H 0.86 0.19 -1.20", "H -2.12 0.62 -1.33", "H -2.16 -1.00 -1.09", "Si -0.92 -0.52 -3.05", "H 1.95 2.20 -0.50", "H 1.15 -2.57 -1.58", "N 1.82 2.86 -1.26", "Si 1.92 2.30 -2.89", "Si 0.81 -2.20 -2.99", "H 3.96 0.16 -1.58", "Si 0.06 1.36 -4.10", "Si 3.56 0.54 -2.97", "N -3.79 -2.57 -1.32", "Si -2.69 -1.42 -4.28", "H 1.12 3.54 -1.01", "H -4.54 -1.90 -1.19"]}, "run_times": ["the ground state of a slab in VASP, in PBEsol and then r²SCAN, with its answer to a field (93 atoms): 517 s on 16 vCPUs (AMD EPYC).", "the ground state of a slab in VASP, in PBEsol and then r²SCAN and then HSE06 (93 atoms): 533 s on 16 vCPUs (AMD EPYC).", "a core hole of a slab in VASP, in PBEsol and then r²SCAN, 4 runs (93 atoms): 205 to 443 s each on 16 vCPUs (AMD EPYC, Intel Xeon).", "a core hole of a slab in VASP, in PBEsol and then r²SCAN and then HSE06, 4 runs (93 atoms): 454 to 597 s each on 16 vCPUs (AMD EPYC, Intel Xeon)."]}